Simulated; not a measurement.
{"formula": "SrYAgS3", "space_group": "Pnma", "property": "band gap", "method": {"name": "HSE06, without phonons or spin–orbit coupling, but for the values that name the coupling", "program": "dft", "known_error": "In our tests on 80 compounds of Cu or Ag, HSE06 missed the measured gap by 0.35 eV on average, and was usually too narrow."}, "caution": "The crystal's structure or ground state is in some doubt; see the notes after the results.", "structure": {"cell": {"a": 13.391, "b": 4.031, "c": 10.454}, "sites": [["Ag", "4c", 0.0021, 0.25, 0.092], ["Sr", "4c", 0.2684, 0.25, 0.5406], ["Y", "4c", 0.4843, 0.25, 0.8312], ["S", "4c", 0.1162, 0.25, 0.8743], ["S", "4c", 0.1434, 0.25, 0.2517], ["S", "4c", 0.3967, 0.25, 0.0663]], "relaxed_in": "r²SCAN", "starting_structure": "a calculated one from the Open Quantum Materials Database"}, "values": {"band_gap_eV": 2.38, "gap_type": "direct", "valence_top_at": "Γ", "conduction_bottom_at": "Γ", "least_direct_gap_eV": 2.38, "band_gap_with_spin_orbit_eV": 2.38}, "ground_state": {"method": "r²SCAN", "program": "dft", "energy_above_hull_meV_per_atom": 25, "band_gap_eV": 1.82, "magnetic_order": "none"}, "notes_on_the_results": {"notes": ["Spin–orbit coupling doesn't change the gap in r²SCAN on this structure, and so is taken not to change HSE06's.", "The remaining notes are on the crystal's structure and ground state.", "Another structure of this formula, one from OQMD in space group C2/m, lies 21 meV per atom below the crystal."]}, "run_times": {"this_property": ["HSE06 single point with band energies (24 atoms, 24 k-points, bands at 2 k-points): 33 s on 32 vCPUs (Intel Xeon).", "r²SCAN+SOC single point with band energies (24 atoms, 20 k-points, with a search for the band edges over many further k-points): 33 s on 16 vCPUs (AMD EPYC).", "Together these used 26 vCPU-minutes.", "Of these, the runs added for a study of the band edges with spin–orbit coupling (methods run: r²SCAN+SOC) used 8.8 vCPU-minutes.", "A calculation may also rest on runs that weren't added for it."]}}